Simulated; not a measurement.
{"formula": "Sr2Pd4SnGe3", "space_group": "P-4m2", "property": "Mössbauer parameters", "of": {"nucleus": "119Sn"}, "method": {"name": "r²SCAN", "program": "dft", "known_error": "In our tests its isomer shifts missed 27 measured ones by 0.12 mm/s on average, and its splittings were typically a quarter off, and too large for tin(II)."}, "notes": ["The parameters are for atoms at rest. Velocities are for the γ ray of 23.87 keV. The splitting has the sign of eQVzz, for the excited level's tabulated quadrupole moment Q of −132 mb (Stone, IAEA, INDC(NDS)-0833, 2021).", "The isomer shift is against CaSnO₃ or SnO₂, from the density at the nucleus by a straight line that is fitted to the measured shifts of 27 sites. How well it ranks similar crystals hasn't been tested.", "Spin–orbit coupling is left out, which can move the gradients at and beside Sn. In our tests it moved some heavy elements' by next to nothing, and Bi's in Bi₂Se₃ by over half."], "structure": {"cell": {"a": 4.424, "c": 10.512}, "sites": [["Sr", "2g", 0, 0.5, 0.2436], ["Pd", "1a", 0, 0, 0], ["Pd", "1b", 0.5, 0.5, 0], ["Pd", "2g", 0, 0.5, 0.642], ["Sn", "1c", 0.5, 0.5, 0.5], ["Ge", "1d", 0, 0, 0.5], ["Ge", "2g", 0, 0.5, 0.8825]], "relaxed_in": "r²SCAN", "starting_structure": "a calculated one from the Alexandria database"}, "values": {"sites": {"Sn": {"isomer_shift_mm_per_s": 1.91, "quadrupole_splitting_mm_per_s": 1.46, "Vzz_1e21_V_per_m2": -17.6, "asymmetry": 0, "Vzz_axis": "along c"}}}, "ground_state": {"method": "r²SCAN", "program": "dft", "energy_above_hull_meV_per_atom": 22, "magnetic_order": "none"}, "notes_on_the_results": {"notes": ["By Löwdin's projections, Sn's valence shell holds 1.34 s and 2.64 p electrons, of which the p orbital along the axis of Vzz holds 1.06 electrons, and the two across it 0.79 each on average. These counts move charge from anions to cations, so they compare only between sites with like neighbours, and to about 0.03 electron. In our tests such counts followed large changes of a gradient, but not always those of about 10%. In a few test crystals an s electron was worth about +3.6 mm/s of shift, and a p electron −0.4."]}, "run_times": {"this_property": ["r²SCAN single point with electric field gradients, 2 runs (10 atoms): 18 s (968 k-points) and 25 s (1,960 k-points) on 16 vCPUs (AMD EPYC).", "r²SCAN single point (10 atoms, 432 k-points): 40 s on 4 vCPUs (AMD EPYC).", "Together these used 14 vCPU-minutes."]}}